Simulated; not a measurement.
{"formula": "C10H11ClO3", "space_group": "Cc", "property": "Bader charges", "method": {"name": "r²SCAN+rVV10, with Bader's analysis of the density", "program": "our DFT code", "known_error": "In our tests on over 100 crystals, our DFT code's and VASP's mean charges of an element differed by 0.01 e in the median, and by about 0.3 e at most, in perchlorates, where our DFT code's match a calculation with all the electrons."}, "notes": ["Sites are numbered by element in the order of the structure's list, and are given only where an element's atoms differ by 0.05 e or more.", "A Bader charge is not an oxidation state: in a salt it's usually smaller, and in an alloy it also counts how the atoms share the space.", "Our own script averages the atoms' charges, and gives any maximum of the density on a bond between two like atoms of a non-metal or metalloid to those atoms.", "The remaining notes are on the crystal's structure and ground state.", "In a crystal of molecules, the gap in r²SCAN+rVV10 was typically 35 to 45% narrower than by G₀W₀ in our tests."], "values": {"mean_charges_e": {"C": 0.3, "H": 0.07, "O": -1.15, "Cl": -0.3}, "charges_of_unlike_sites_e": {"C1": -0.03, "C2": 0.44, "C3": 0.53, "C4": -0.03, "C5": 0.1, "C6": 0.53, "C7": 0.5, "C8": 0.46, "C9": -0.02, "C10": 0.52}, "mean_basin_volumes_Å3": {"C": 8.8, "H": 6.2, "O": 13.1, "Cl": 30.5}}, "structure": {"cell": {"a": 4.97, "b": 24.25, "c": 7.803, "beta": 105.79}, "sites": [["C", "4a", 0, 0.0791, 0], ["C", "4a", 0.0532, 0.2477, 0.5704], ["C", "4a", 0.0316, 0.1242, 0.1144], ["C", "4a", 0.1351, 0.0794, 0.8649], ["C", "4a", 0.1509, 0.4008, 0.9416], ["C", "4a", 0.1974, 0.1692, 0.0935], ["C", "4a", 0.2538, 0.4169, 0.7834], ["C", "4a", 0.2952, 0.2624, 0.1312], ["C", "4a", 0.3023, 0.1232, 0.8443], ["C", "4a", 0.3353, 0.1681, 0.9598], ["H", "4a", 0.0003, 0.3671, 0.9098], ["H", "4a", 0.1114, 0.2109, 0.5083], ["H", "4a", 0.0783, 0.4253, 0.6671], ["H", "4a", 0.1117, 0.0444, 0.7757], ["H", "4a", 0.1195, 0.2747, 0.0189], ["H", "4a", 0.2272, 0.2608, 0.6815], ["H", "4a", 0.3237, 0.3902, 0.0565], ["H", "4a", 0.331, 0.2936, 0.2352], ["H", "4a", 0.4134, 0.123, 0.7427], ["H", "4a", 0.3877, 0.4534, 0.8143], ["H", "4a", 0.3684, 0.4553, 0.5129], ["O", "4a", 0.2193, 0.2128, 0.2073], ["O", "4a", 0.4118, 0.3708, 0.7511], ["O", "4a", 0.5013, 0.2103, 0.9353], ["Cl", "4a", 0.4755, 0.0411, 0.5038]], "relaxed_in": "r²SCAN+rVV10", "starting_structure": "a measured one from the Crystallography Open Database"}, "ground_state": {"method": "r²SCAN+rVV10", "program": "our DFT code", "energy_above_hull_meV_per_atom": 250, "magnetic_order": "none"}, "notes_on_the_results": {"notes": ["The remaining notes are on the crystal's structure and ground state.", "Its volume ends 9% smaller than in the measured structure from which it began. The calculation leaves out thermal and zero-point expansion."]}, "run_times": {"this_property": ["Our DFT code, r²SCAN+rVV10 single point with Bader charges (50 atoms, 135 k-points): 34 s on 16 vCPUs (Intel Xeon)."]}}